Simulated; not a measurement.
{"step": "AlH3(N(CH3)3)* → AlH3* + N(CH3)3*", "covered_by": "Cl*, 9 in the cell, or 8.0 a nm²", "face": "Mo(110)", "about": "Part of a network of reactions for the thermal atomic layer deposition of Mo on itself. The slab was cut from the crystal at rev-vdW-DF2's lattice (a = 3.149 Å), and is 6.7 Å thick, with its lowest 50% of atoms held. In rev-vdW-DF2's tests of this slab with Cl, CO and an adatom, a finer k-mesh than the energies' moved an energy of adsorption by up to 0.03 eV (1.5%), a wider cell (where the site was the same) by 0.02 eV (0.8%), and more held layers by 0.02 eV (0.9%), where the percentages are of those energies' mean size. ", "method": "Plane-wave PAW DFT in our DFT code. rev-vdW-DF2 made the structures and vibrations, from starts that learned potentials proposed, and r²SCAN+rVV10, optB88-vdW and RPBE are single points on those structures. optB88-vdW is close kin to rev-vdW-DF2, so their agreement shows little. RPBE has no dispersion, so it binds large fragments too weakly, to the slab and to each other. A star marks what is adsorbed. Energies are electronic, with no zero-point energy unless they say so. PET-MAD ran with D3 dispersion. The slab is Mo64, with its lowest 32 atoms held, in a cell of 1.12 nm² by 27.5 Å, with a dipole correction. Its k-mesh is 2×2 shifted for structures and 3×3 for energies, which are extrapolated from a Gaussian smearing of 0.2 eV. Each energy had a search for lower electronic states. rev-vdW-DF2's also tested for a magnet, and the other methods have spin only where it found one. In a bond or a structure the slab's atoms are marked (s) and the layer's (l), and z is from the slab's highest atom under the layer alone. Atoms count as bonded within 1.22 times the sum of their covalent radii plus 0.1 Å, and hollows of different stacking aren't told apart. Wavenumbers are with the slab held still, so by the reduced mass the stretch of a bond to one of its atoms is too low, by up to about half where that atom is much the lighter. The layer is held still too, so the stretch of a heavy atom's bond to one of its light atoms can be several times too low. The layer's copies are spectators, and whatever the equation names is added to them. Every structure has that same count, which stay whole on the slab but are arranged anew, and its energy is taken against the layer alone, as its own search arranged it, which needn't be the lowest way. What is added can squeeze the spectators into the rest of a small cell, which can cost more than on a wide face at this coverage. Only a metal atom that is added, bare or in a complex, may bond to spectators, and not if one of its ligands is their like. Any other bond to one counts as another species, and so as another step. Whether such a layer would form, or last at a process's temperature, isn't tested here. Each reactant and product is at its lowest found, in a cell of its own with the whole layer. But AlH3(N(CH3)3)* was sought by landing the free molecule, so a lower form may lie behind a barrier. A path may pass through such a form, and the values still count from the given one.", "the_layer_alone_in_rev-vdW-DF2": {"copies_by_their_bonds": {"Cl to 3 Mo": 8, "Cl to 4 Mo": 1}}, "search": "The learned potential PET-MAD began 36 scans and 80 guesses with the bonds half made, tried tops in 64 further arrangements of the spectators, and refined the lowest. A further search put DFT's top on the clean face among the spectators. DFT tried only the lowest few paths, and a lower one may exist. Moves between sites, of the spectators too, are taken to be faster than the step.", "known_errors": ["Against 15 barriers of small molecules on Ru, Rh, Ir and NiAl, derived from measurements (three are those of functionals that match molecular beams, one of them RPBE), the mean absolute error was 0.41 eV (46% of the mean size) in rev-vdW-DF2, 0.50 (55%) in r²SCAN+rVV10, 0.35 (39%) in optB88-vdW and 0.16 (18%) in RPBE. On average rev-vdW-DF2 put the 7 from the gas 0.56 eV (77%) too low, the 5 splittings on the surface 0.29 eV (31%) too low and the 3 recombinations 0.28 eV (22%) too high. In rev-vdW-DF2, 29 differences between them of over 0.2 eV (0.87 on average) were 58% off, and 86% had the right sign. So rev-vdW-DF2 missed our pass mark (0.2 eV and 25%, with differences under 50% off and 85% right in sign). RPBE met it. Trends between faces are barely tested. No measured case had a halogen, a precursor or a large ligand, or was on Mo or a silicide.", "In all 26 whole reactions that were checked against tabulated enthalpies (of metal halides, carbonyls and RuO₄), all four methods put the way from the gaseous precursor to the film too far uphill, by a mean 1.6 to 1.9 eV a molecule (47% to 57% of the mean size). Their spread doesn't show this error, and how it's shared among the steps is unknown.", "That check is of clean faces. Among spectators only two values were checked, water's binding among O on Ru and CO's barrier to burning among O on Rh (with 0.44 of a layer, against the measured 0.5), and the mean absolute error was 0.18 eV (20% of the mean size) in rev-vdW-DF2, 0.33 (37%) in r²SCAN+rVV10, 0.18 (21%) in optB88-vdW and 0.27 (30%) in RPBE. These are too few for a pass.", "A lower arrangement may exist. A fragment that is no step's reactant has seldom had such a start.", "Of 161 random states and tops on covered faces, a search twice as long from another seed found one lower by over 0.1 eV for 29 (18%), by 1.12 eV at most, and only a higher one for 25. It found one for 1 of the 2 that had none.", "In 14 random cases with no spin in the narrower cells, VASP's r²SCAN+rVV10 gave the saddles' heights over their two ends within 0.008 eV of this program's on average (1.0% of their mean size), and 0.04 eV at worst."], "outcome": "On the lowest proposed path DFT couldn't converge this step's saddle, so the barrier is only an estimate, which may be too high or too low. The top is no stationary point: DFT relaxed it with its reacting coordinates held where PET-MAD's path was highest, and with springs on any other bond within the adsorbate that was about to part. Its distances from the slab were held too, as a first relaxation slid away from that point or was otherwise unsound. ", "top_above_the_reactants_eV": {"clean": {"rev-vdW-DF2": 1.39, "r²SCAN+rVV10": 1.5, "optB88-vdW": 1.38, "RPBE": 1.48}}, "top_above_the_free_molecule_eV": {"clean": {"rev-vdW-DF2": -2.15, "r²SCAN+rVV10": -2.45, "optB88-vdW": -2.04, "RPBE": -1.11}}, "entrance": "PET-MAD pressed the molecule through the layer onto the slab and lifted it off in several ways, and DFT relaxed only the highest point of the lowest one or two, with the height of its centre held and springs that keep its bonds from stretching far, which can raise it. A point whose layer then moved by over 0.8 Å is passed over, so the easiest way in may be lower. It lay 4.7 Å from the slab, and at -0.23 eV against the free molecule in rev-vdW-DF2. So no clear barrier over the gas was seen, but the potential may hide one further in. The layer moved by up to 0.3 Å in that relaxation, so a point further in may lie higher.", "in_rev-vdW-DF2": {"apart": {"AlH3(N(CH3)3)*": "Al to 3 Mo; H to 1 Mo (×2); H to 2 Mo; Al to a spectator's Cl"}, "at_the_top": {"bonds_to_the_slab_Å": {"Al1–Mo(s)": [2.53, 2.59, 2.64], "H15–Mo(s)": [1.85], "H16–Mo(s)": [1.92], "H17–Mo(s)": [1.87, 2.0]}, "own_bonds_Å": {"C2–N6": 1.45, "N6–C7": 1.45, "N6–C11": 1.45, "Al1–H15": 1.79, "Al1–H16": 1.67, "Al1–H17": 1.89}, "bader_charge_e": 0.02, "bader_charges_e": {"Al1": 1.66, "C2": 0.35, "N6": -0.99, "C7": 0.34, "C11": 0.34}, "work_function_eV": {"the_layer_alone": 4.59, "with_it": 4.19}, "wavenumbers_cm-1": "42i 20 35 42 64 68 176 218 255 268 270 297 340 411 415 461 665 816 822 860 967 1021 1031 1035 1038 1085 1088 1164 1266 1269 1294 1377 1393 1395 1428 1428 1430 1434 1446 1458 1459 1565 2817 2819 2831 2969 2971 2975 3014 3016 3021", "to_the_nearest_spectators_Å": ["H16–Cl(l) 2.77", "H15–Cl(l) 2.84", "Al1–Cl(l) 3.42"]}}, "doubts": ["Some of these results are doubtful; see the notes after them."], "notes_on_the_results": {"doubts": ["On PET-MAD 6 of 56 starts of AlH3(N(CH3)3)* broke up, so it may split where it reaches the slab, as most of those starts put it in a ready hole in the layer. Its state is only the lowest that stayed whole.", "In rev-vdW-DF2 1 of 3 starts of AlH3(N(CH3)3)* on the clean face didn't stay as they were. The lowest of those became AlH2(N(CH3)3)* + H*, 0.11 eV above the given state, which may be short-lived.", "On PET-MAD 71 of 112 starts of AlH3(N(CH3)3)* on the clean face broke up, so it may split as it lands. Its state is only the lowest that stayed whole."]}, "run_times": ["a search for a fragment's layers with the learned potential PET-MAD (80 atoms): 1,005 s on 16 vCPUs (AMD EPYC).", "anneals by molecular dynamics, and relaxations with a learned potential, and not DFT (73 atoms): 76 s on one shared H100.", "relaxations with a learned potential, and not DFT (73 atoms): 2 s on one shared H100.", "rev-vdW-DF2 relaxation of a slab in our DFT code, 5 runs (73 atoms): 45 to 374 s each on 16 vCPUs (AMD EPYC, Intel Xeon).", "rev-vdW-DF2 single point on a slab in our DFT code, with a search for lower electronic states, 4 runs (73 to 90 atoms): 24 to 442 s each on 16 vCPUs (AMD EPYC).", "a search for a fragment's poses with the learned potential PET-MAD (81 atoms): 736 s on 16 vCPUs (Intel Xeon).", "a search for a step's saddles with the learned potential PET-MAD, 3 runs (81 to 90 atoms): 1,523 to 2,133 s each on 16 vCPUs (AMD EPYC, Intel Xeon).", "a search for a fragment's poses among spectators with the learned potential PET-MAD (90 atoms): 783 s on 16 vCPUs (AMD EPYC).", "rev-vdW-DF2 search for a saddle and its ends in our DFT code, with the learned potential PET-MAD choosing the steps (90 atoms): 1,175 s on 16 vCPUs (Intel Xeon).", "r²SCAN+rVV10 single point on a slab in our DFT code, with a search for lower electronic states, 2 runs (73 to 90 atoms): 129 to 164 s each on 16 vCPUs (AMD EPYC).", "optB88-vdW single point on a slab in our DFT code, with a search for lower electronic states, 2 runs (73 to 90 atoms): 62 to 169 s each on 16 vCPUs (AMD EPYC, Intel Xeon).", "RPBE single point on a slab in our DFT code, with a search for lower electronic states, 2 runs (73 to 90 atoms): 37 to 61 s each on 16 vCPUs (AMD EPYC).", "rev-vdW-DF2 relaxation of a held top in our DFT code, with the learned potential PET-MAD choosing the steps (90 atoms): 203 s on 16 vCPUs (Intel Xeon).", "rev-vdW-DF2 force constants of an adsorbate by finite differences in our DFT code, 3 runs (90 atoms): 658 to 1,064 s each on 16 vCPUs (AMD EPYC, Intel Xeon)."]}